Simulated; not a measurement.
{"title": "Selective deposition: binding and first reactions of HfCpCl₃ [trichloro(cyclopentadienyl)hafnium] on amorphous SiO₂ with 4.1 OH per nm²", "notation": "A star marks what is bound to the surface. Cp is cyclopentadienyl.", "series": [{"series": "Selective deposition: HfCpCl₃ [trichloro(cyclopentadienyl)hafnium] on each surface", "what_changes": "the surface"}, {"series": "Selective deposition: each precursor on amorphous SiO₂ with 4.1 OH per nm²", "what_changes": "the precursor"}], "method": {"slab": "The slab was cut from a glass that the learned potential PET-MAD-S 1.6 quenched from the melt, and that r²SCAN+rVV10 relaxed to zero stress. Its lower part is held, and the cut bonds there are capped with H or OH. That potential chose which silanols to condense, and annealed the top, and r²SCAN+rVV10 then chose among several forms. For this record DFT relaxed all but the 34 held atoms of the slab's 101 (Si₂₉H₁₂O₆₀), in a periodic cell of 12.05 by 12.04 Å at 91° (1.45 nm²) that is 30 Å high.", "dft": "Plane-wave PAW DFT, with a cutoff of 540 eV (around which the plane waves fade out), the Γ point alone, Gaussian smearing of 0.01 eV and a dipole correction. Each gas is one molecule in a box, at the same cutoff. Structures were converged on r²SCAN+rVV10's own forces, to 0.03 eV/Å unless a doubt says otherwise, by our optimiser, in which a learned potential only chooses the next point. Each energy is then a single point with a search for lower electronic states, magnetic ones included. The values in HSE06-D3(BJ), optB88-vdW, rev-vdW-DF2 and ωB97M-V are such single points on r²SCAN+rVV10's structures, and not those methods' own minima or saddles.", "search_for_poses": "Poses of the whole molecule were proposed by the learned potential PET-MAD-S 1.6.0 and another learned potential, from 240 starts and by brief heating. DFT relaxed 6 of the lowest. The bound state is the lowest that stayed whole, of those and of the reactions' own starts, and a lower one may exist.", "search_for_reactions": "The sorts of reaction were chosen by rule, from the molecule's groups and the face's sites. Each was searched with the potential PET-MAD (PET-MAD-S 1.6, learned from r²SCAN without spin), with D3(BJ) added, from many docked starts at a few sites of each kind and from the lowest poses, by climbing from half-made bonds and by driving them. A second search with a learned potential proposed further paths. DFT followed the likeliest paths of the likeliest sorts, going by their tops and by how firmly their products are held. A product is its own path's, and a lower one may lie at another site. A saddle has a negative curvature in DFT, and was followed down on both sides. No barrier was searched for between the gas, the bound state and a path's own start. A lower path, or another reaction altogether, may exist.", "warnings": "The optimiser's points go through the program's interface for dynamics, which can warn of a trajectory's energy whenever the search jumps to an unrelated structure. A real change of electronic state at a given structure shows against its single point, and is then listed as a doubt.", "states": "All of these are r²SCAN+rVV10's, unless a key names another method. An atom's number is its place in the cell, and a bonded neighbour is any atom within about 1.3 times the sum of the covalent radii, which at a saddle can be a mere contact. Energies count from the surface before the step, with any arriving gas far away. An imaginary wavenumber is from DFT's curvature along a direction that the optimiser's model gave, so its size is a lower limit. A slab's gap and edges are those of the whole thin slab at its k-points, surface states and underside included, so they aren't the material's own. Where a molecule has no bound empty level, its LUMO is a state of its box. The dipole is the whole cell's, and is positive where its positive end is on top. Lists of vibrations hold the other atoms still, and so can give a smaller imaginary one. Positions are those of the molecule and the atoms that hold it, with the vacuum along +z."}, "known_errors": ["This method's transition states missed our check against measurements: r²SCAN+rVV10 put 18 of 19, mostly of small molecules on silicon and metals, lower against the gas than experiments do, and was off by 0.38 eV on average (76% of their mean size, or 3.7 decades in a rate at 250 °C), and rev-vdW-DF2 by 0.30 eV (59%). A second check judged r²SCAN+rVV10's mean errors by pass marks that we fixed beforehand. Its measurements are mostly of small molecules, and its desorptions mostly of weakly bound ones, near 200 K. The 55 free-energy barriers to desorption from metals were 22% off, mostly too high, which passes, but is no better than guessing one value for all (rev-vdW-DF2 was 30% off, mostly too low, and misses). Without Au and Ag r²SCAN+rVV10's error is 32%, which would miss. The 31 on bare oxides and graphite were 18% off, which passes (rev-vdW-DF2 was 29% off, and misses). The 20 prefactors of desorption were 1.5 decades off, mostly too high, which only just passes, but is no better than guessing one value for all. The 16 free-energy barriers to a first reaction on metals were 26% off, mostly too low, which misses (rev-vdW-DF2 was 26% off, mostly too low, and misses). The 14 free-energy barriers to a layer's decomposition on metals were 51% off, mostly too high, which misses, and is no better than guessing one value for all (rev-vdW-DF2 was 50% off, and misses). The worst was four times too high, in a perfect layer that left its fragments no free site, and 3 more layers gave no value. The 10 chances that a precursor reacts at a collision were 4.2 decades off, too high in 8, which misses, and is no better than guessing one value for all (rev-vdW-DF2 was 4.0 decades off, too high in 8, and misses). About half of those references are our estimates from the dose that saturates a face, whereas the calculation is for its best site. The 12 chances that H₂ or CH₄ reacts at a collision with a metal were 1.6 decades off, too high in 12, which passes (rev-vdW-DF2 was 1.0 decades off, too high in 10, and passes). The 43 full layers' densities were 27% off, which misses. On metals the outcome was right for 42 of 43 molecules that react on heating, and 18 of 27 that leave whole, which misses. Another 5 of its slowest cases hadn't ended. No rate was checked for a precursor of Mo, Ru or Hf, on a native oxide, or for any precursor on a layer.", "In r²SCAN+rVV10, 39 bound states moved by 0.02 eV on average (1% of the binding), and by 0.2 eV at most. The tops of 34 fastest reactions moved by 0.11 eV (11% of the barrier): four were lower by 0.1 to 0.5 eV, and three were higher, the worst by 0.8 and 1.2 eV. Once a slower reaction's top fell by 0.5 eV, which made it the fastest. Both searches share their potentials and their rules for sites, so they can miss the same path.", "Outside the rates, energies are electronic ones, extrapolated to no smearing, with no zero-point, thermal or entropy terms and no spin–orbit coupling. They hold for this slab and coverage, and the slab's size wasn't varied for this case.", "The face is one ideal slab, without steps, defects or impurities other than any that its description names, and it carries one such molecule in each cell.", "These are calculated steps on ideal slabs, and no forecast of whether or where a film grows, even where the methods agree. A rule that we built on such steps called 22 of 50 published cases of selective deposition rightly (44%), where always saying “no selectivity” gets 25.", "The SiO₂ slab isn't in its lowest form. The values here count from the slab as it was prepared, unless they say otherwise."], "doubts": ["This is one patch of 1.5 nm² of one glass, whose sites differ from each other and from other patches'. It has strained small rings, and hollows about 5 Å deep."], "binding": {"value": {"quantity": "adsorption energy, which is negative where it binds. With its sign turned it's the barrier to desorption, if none lies in the way of adsorption", "eV": {"r²SCAN+rVV10": -1.14, "HSE06-D3(BJ)": -1.18, "optB88-vdW": -1.12, "rev-vdW-DF2": -0.85, "ωB97M-V": -1.29}, "agreement": "The slab's 5 methods with dispersion agree on the sign, and span 0.44 eV, or 39% of r²SCAN+rVV10's value."}, "relaxed_poses_above_the_lowest_in_r²SCAN+rVV10_eV": "0.00, 0.03, 0.18, 0.19, 0.28, 0.47. These are the relaxations' own energies, before any search for a lower magnetic state.", "held_by": "2 bonds between its Hf and the face's O and 3 hydrogen bonds between its Cl and the face's H", "shortest_distances_Å": {"its Hf to the face's O": 2.35, "its Cl to the face's H": 2.23}, "its_most_stretched_bond": "Hf–Cl, by 6%", "states": {"the surface alone": {"bonded_neighbours_Å": {"O90": "H91 0.96, Si69 1.63", "O94": "H95 0.97, Si72 1.60"}, "bader_charges_e": {"O90": -1.44, "O94": -1.48}, "gap_eV": {"r²SCAN+rVV10": 6.22, "HSE06-D3(BJ)": 7.34}, "band_edges_from_the_vacuum_eV": {"r²SCAN+rVV10": {"highest_filled": -8.15, "lowest_empty": -1.93}, "HSE06-D3(BJ)": {"highest_filled": -9.09, "lowest_empty": -1.75}}, "dipole_e_Å": -0.49}, "the free molecule": {"bonded_neighbours_Å": {"Hf102": "Cl115 2.33, Cl113 2.33, Cl114 2.33, C103 2.47, C106 2.48, C105 2.48, C104 2.48, C107 2.48"}, "bader_charges_e": {"Hf102": 2.33}, "homo_lumo_gap_eV": {"r²SCAN+rVV10": 4.69, "HSE06-D3(BJ)": 5.51}}, "the bound molecule": {"bonded_neighbours_Å": {"O90": "H91 0.97, Si69 1.66, Hf102 2.35", "O94": "H95 0.97, Si72 1.66, Hf102 2.43", "Hf102": "O90 2.35, O94 2.43, Cl114 2.42, Cl115 2.45, Cl113 2.48, C106 2.48, C105 2.49, C107 2.49, C104 2.50, C103 2.51"}, "bader_charges_e": {"O90": -1.47, "O94": -1.46, "Hf102": 2.41, "sum over the atoms from the gas": -0.01}, "gap_eV": {"r²SCAN+rVV10": 3.86, "HSE06-D3(BJ)": 4.72}, "dipole_e_Å": -0.56}}, "vibrations": {"method": "r²SCAN+rVV10, harmonic, with imaginary wavenumbers written as negative", "moving_atoms": "C5H7Cl3HfO2", "zero_point_energy_less_the_reactants_eV": 0.06, "wavenumbers_per_cm": [3616, 3612, 3257, 3246, 3242, 3233, 3214, 1474, 1471, 1399, 1398, 1291, 1156, 1114, 1093, 1091, 1043, 1042, 1029, 945, 933, 863, 862, 854, 849, 843, 723, 681, 621, 620, 546, 464, 372, 332, 320, 310, 298, 289, 277, 272, 254, 238, 180, 160, 153, 142, 134, 100, 86, 63, 62, 49, 34, 30]}, "positions_Å": "Si69 5.84 11.47 14.42; Si72 8.28 6.40 14.73; O90 6.98 10.46 15.07; H91 7.91 10.70 14.88; O94 7.83 7.97 15.00; H95 7.05 8.21 14.48; Hf102 7.22 9.17 17.02; C103 6.81 9.60 19.46; C104 7.68 10.62 19.01; C105 6.97 11.41 18.07; C106 5.67 10.87 17.95; C107 5.57 9.75 18.80; H108 7.07 8.82 20.16; H109 8.71 10.75 19.29; H110 7.36 12.26 17.54; H111 4.88 11.23 17.30; H112 4.72 9.10 18.90; Cl113 9.53 9.95 16.56; Cl114 8.04 7.14 18.06; Cl115 5.19 8.09 16.18"}, "reactions": [{"sort": "exchange of its Cl with the face's O–H", "equation": "O–H* + HfCpCl₃ → O–Hf(C₅H₅)Cl₂* + HCl", "reacting_bonds": {"where_the_path's_search_began": "at an OH bonded to one Si, with that group's own hydrogen", "bonds_to_form": ["H93–Cl114", "Hf102–O92"], "bonds_to_break": ["O92–H93"], "bonds_free_to_break_or_stay": ["Hf102–Cl114"]}, "outcome": "One saddle was found on the path. Another proposed path has a saddle 0.38 eV lower in r²SCAN+rVV10, but was passed over, as its product was poorer or its other stages higher or not found.", "doubts": ["Some of these results are doubtful; see the notes after them."], "values": [{"quantity": "barrier, from the bound molecule to the highest saddle", "eV": {"r²SCAN+rVV10": 0.72, "HSE06-D3(BJ)": 0.67, "optB88-vdW": 0.58, "rev-vdW-DF2": 0.53, "ωB97M-V": 0.94}, "agreement": "The slab's 5 methods with dispersion span 0.41 eV, or 57% of r²SCAN+rVV10's value."}, {"quantity": "energy of the highest saddle, from the reactants apart", "eV": {"r²SCAN+rVV10": -0.41, "HSE06-D3(BJ)": -0.5, "optB88-vdW": -0.54, "rev-vdW-DF2": -0.32, "ωB97M-V": -0.35}, "agreement": "The slab's 5 methods with dispersion agree on the sign, and span 0.22 eV, or 54% of r²SCAN+rVV10's value."}, {"quantity": "reaction energy with all the products on the surface, from the reactants apart", "eV": {"r²SCAN+rVV10": -0.78, "HSE06-D3(BJ)": -0.95, "optB88-vdW": -0.97, "rev-vdW-DF2": -0.72, "ωB97M-V": -0.82}, "agreement": "The slab's 5 methods with dispersion agree on the sign, and span 0.25 eV, or 32% of r²SCAN+rVV10's value."}, {"quantity": "reaction energy with the by-product in the gas, from the reactants apart", "eV": {"r²SCAN+rVV10": -0.43, "HSE06-D3(BJ)": -0.58, "optB88-vdW": -0.58, "rev-vdW-DF2": -0.41, "ωB97M-V": -0.48}, "agreement": "The slab's 5 methods with dispersion agree on the sign, and span 0.17 eV, or 40% of r²SCAN+rVV10's value."}, {"quantity": "desorption energy of the by-product, which includes the surface's relaxation afterwards, with no barrier searched for", "eV": {"r²SCAN+rVV10": 0.35, "HSE06-D3(BJ)": 0.37, "optB88-vdW": 0.39, "rev-vdW-DF2": 0.31, "ωB97M-V": 0.34}, "agreement": "The slab's 5 methods with dispersion agree on the sign, and span 0.08 eV, or 23% of r²SCAN+rVV10's value."}], "states": [{"state": "the path's start", "is": "a minimum", "energy_eV": -0.83, "lengths_Å": {"H93–Cl114": 2.09, "Hf102–O92": 2.34, "O92–H93": 0.98, "Hf102–Cl114": 2.44}, "bonded_neighbours_Å": {"O92": "H93 0.98, Si71 1.66, Hf102 2.34", "H93": "O92 0.98", "Hf102": "O92 2.34, Cl113 2.35, Cl115 2.42, Cl114 2.44, C103 2.46, C104 2.46, C107 2.48, C105 2.48, C106 2.49", "Cl114": "Hf102 2.44"}, "bader_charges_e": {"O92": -1.47, "H93": 0.63, "Hf102": 2.38, "Cl114": -0.66, "sum over the atoms from the gas": 0.05}, "gap_eV": {"r²SCAN+rVV10": 4.16, "HSE06-D3(BJ)": 5.01}, "dipole_e_Å": -0.46}, {"state": "the saddle", "is": "a saddle", "energy_eV": -0.41, "lengths_Å": {"H93–Cl114": 1.41, "Hf102–O92": 2.04, "O92–H93": 1.41, "Hf102–Cl114": 2.85}, "angles_deg": {"O92–H93–Cl114": 150, "Hf102–Cl114–H93": 58, "H93–O92–Hf102": 87, "Cl114–Hf102–O92": 65}, "imaginary_wavenumber_per_cm": 234, "bonded_neighbours_Å": {"O92": "Si71 1.62, Hf102 2.04", "H93": "Cl114 1.41", "Hf102": "O92 2.04, Cl113 2.34, Cl115 2.40, Cl114 2.85, C103 2.46, C104 2.47, C107 2.47, C105 2.48, C106 2.49", "Cl114": "H93 1.41, Hf102 2.85"}, "bader_charges_e": {"O92": -1.49, "H93": 0.47, "Hf102": 2.41, "Cl114": -0.52}, "gap_eV": {"r²SCAN+rVV10": 4.3, "HSE06-D3(BJ)": 5.16}, "dipole_e_Å": -0.2}, {"state": "the path's end", "is": "a minimum", "energy_eV": -0.78, "lengths_Å": {"H93–Cl114": 1.29, "Hf102–O92": 1.92, "O92–H93": 3.84, "Hf102–Cl114": 4.37}, "bonded_neighbours_Å": {"O92": "Si71 1.60, Hf102 1.92", "H93": "Cl114 1.29", "Hf102": "O92 1.92, Cl113 2.34, Cl115 2.38, C107 2.46, C103 2.48, C106 2.48, C104 2.49, C105 2.50", "Cl114": "H93 1.29"}, "bader_charges_e": {"O92": -1.48, "H93": 0.34, "Hf102": 2.42, "Cl114": -0.35}, "gap_eV": {"r²SCAN+rVV10": 4.68, "HSE06-D3(BJ)": 5.52}, "dipole_e_Å": -0.22}, {"state": "the surface after the step", "is": "a minimum", "lengths_Å": {"Hf102–O92": 1.92}, "bonded_neighbours_Å": {"O92": "Si71 1.61, Hf102 1.92", "Hf102": "O92 1.92, Cl113 2.34, Cl115 2.38, C107 2.46, C103 2.48, C106 2.48, C104 2.49, C105 2.50"}, "bader_charges_e": {"O92": -1.48, "Hf102": 2.42}, "gap_eV": {"r²SCAN+rVV10": 4.69, "HSE06-D3(BJ)": 5.54}, "band_edges_from_the_vacuum_eV": {"r²SCAN+rVV10": {"highest_filled": -6.95, "lowest_empty": -2.26}, "HSE06-D3(BJ)": {"highest_filled": -7.43, "lowest_empty": -1.9}}, "dipole_e_Å": -0.14}, {"state": "the leaving gas", "is": "a molecule of HCl", "lengths_Å": {"H93–Cl114": 1.28}, "bonded_neighbours_Å": {"H93": "Cl114 1.28", "Cl114": "H93 1.28"}, "bader_charges_e": {"H93": 0.29, "Cl114": -0.29}, "homo_lumo_gap_eV": {"r²SCAN+rVV10": 7.77, "HSE06-D3(BJ)": 8.29}}], "vibrations_at_its_top": {"method": "r²SCAN+rVV10, harmonic, with imaginary wavenumbers written as negative", "moving_atoms": "C5H7Cl3HfO", "zero_point_energy_less_the_reactants_eV": -0.08, "wavenumbers_per_cm": [3386, 3246, 3237, 3231, 3221, 3206, 1581, 1468, 1463, 1391, 1389, 1284, 1148, 1088, 1084, 1040, 1032, 974, 944, 933, 888, 863, 861, 858, 845, 836, 750, 718, 625, 625, 556, 366, 323, 318, 291, 281, 267, 257, 167, 159, 138, 117, 110, 89, 70, 68, 45, 35, 30, 14, -199]}, "positions_Å": {"the saddle": "Si71 10.30 0.64 14.43; O92 11.25 0.68 15.75; H93 11.39 -0.56 16.40; Hf102 12.59 1.42 17.10; C103 12.10 1.38 19.51; C104 12.78 2.60 19.26; C105 11.94 3.40 18.45; C106 10.75 2.68 18.20; C107 10.84 1.44 18.86; H108 12.49 0.55 20.07; H109 13.77 2.86 19.60; H110 12.18 4.39 18.07; H111 9.91 3.01 17.59; H112 10.11 0.65 18.83; Cl113 14.78 0.63 17.34; Cl114 12.01 -1.36 17.39; Cl115 13.22 3.10 15.52", "the surface after the step": "Si71 10.32 0.65 14.45; O92 11.27 0.81 15.73; Hf102 12.41 1.52 17.10; C103 11.86 1.22 19.50; C104 12.36 2.54 19.38; C105 11.45 3.28 18.59; C106 10.38 2.42 18.22; C107 10.64 1.15 18.78; H108 12.34 0.40 20.02; H109 13.29 2.90 19.79; H110 11.55 4.32 18.31; H111 9.53 2.67 17.61; H112 10.02 0.27 18.65; Cl113 14.07 -0.10 17.38; Cl115 13.50 3.30 15.95"}, "notes_on_the_results": {"doubts": ["Another proposed path, which might be lower, came to nothing in DFT. The path has a hump, at which no saddle was found."]}}, {"sort": "exchange of its C₅H₅ with the face's O–H", "equation": "O–H* + HfCpCl₃ → O–HfCl₃* + CpH", "reacting_bonds": {"where_the_path's_search_began": "at an OH bonded to one Si, with the proton of a neighbour, an OH bonded to one Si", "bonds_to_form": ["H99–C103", "Hf102–O96"], "bonds_to_break": ["O98–H99"], "pairs_that_the_search_drew_together": ["H97–O98"], "bonds_free_to_break_or_stay": ["Hf102–C103", "Hf102–C104", "Hf102–C105", "Hf102–C106", "Hf102–C107", "O96–H97"]}, "outcome": "Two saddles were found on the path.", "reference": "Its energies count from another form of the surface, 0.02 eV below the prepared one in r²SCAN+rVV10, unlike the binding's. A barrier from the bound molecule, and the rates, take each state from its own form of the surface, and the plain difference of the two states' energies is 0.02 eV smaller.", "values": [{"quantity": "barrier, from the bound molecule to the highest saddle", "eV": {"r²SCAN+rVV10": 1.11, "HSE06-D3(BJ)": 1.19, "optB88-vdW": 1.04, "rev-vdW-DF2": 1.02, "ωB97M-V": 1.41}, "agreement": "The slab's 5 methods with dispersion span 0.39 eV, or 35% of r²SCAN+rVV10's value."}, {"quantity": "energy of the highest saddle, from the reactants apart", "eV": {"r²SCAN+rVV10": -0.02, "HSE06-D3(BJ)": 0.01, "optB88-vdW": -0.08, "rev-vdW-DF2": 0.17, "ωB97M-V": 0.12}, "agreement": "The slab's 5 methods with dispersion disagree on the sign, and span 0.25 eV."}, {"quantity": "reaction energy with all the products on the surface, from the reactants apart", "eV": {"r²SCAN+rVV10": -1.15, "HSE06-D3(BJ)": -1.21, "optB88-vdW": -1.39, "rev-vdW-DF2": -1.01, "ωB97M-V": -1.23}, "agreement": "The slab's 5 methods with dispersion agree on the sign, and span 0.38 eV, or 33% of r²SCAN+rVV10's value."}, {"quantity": "reaction energy with the by-product in the gas, from the reactants apart", "eV": {"r²SCAN+rVV10": -0.46, "HSE06-D3(BJ)": -0.45, "optB88-vdW": -0.58, "rev-vdW-DF2": -0.4, "ωB97M-V": -0.45}, "agreement": "The slab's 5 methods with dispersion agree on the sign, and span 0.18 eV, or 39% of r²SCAN+rVV10's value."}, {"quantity": "desorption energy of the by-product, which includes the surface's relaxation afterwards, with no barrier searched for", "eV": {"r²SCAN+rVV10": 0.69, "HSE06-D3(BJ)": 0.77, "optB88-vdW": 0.82, "rev-vdW-DF2": 0.61, "ωB97M-V": 0.78}, "agreement": "The slab's 5 methods with dispersion agree on the sign, and span 0.21 eV, or 30% of r²SCAN+rVV10's value."}], "states": [{"state": "saddle 1", "is": "a saddle", "energy_eV": -0.02, "lengths_Å": {"H99–C103": 1.81, "Hf102–O96": 2.34, "O98–H99": 1.02, "H97–O98": 2.39, "Hf102–C103": 3.37, "Hf102–C104": 2.94, "Hf102–C105": 2.41, "Hf102–C106": 2.58, "Hf102–C107": 3.17, "O96–H97": 0.97}, "angles_deg": {"O98–H99–C103": 157, "Hf102–C103–H99": 49, "C103–Hf102–O96": 88, "C104–Hf102–O96": 112, "C105–Hf102–O96": 110, "C106–Hf102–O96": 77, "C107–Hf102–O96": 69, "H97–O96–Hf102": 114}, "imaginary_wavenumber_per_cm": 52, "bonded_neighbours_Å": {"O96": "H97 0.97, Si72 1.65, Hf102 2.34", "H97": "O96 0.97", "O98": "H99 1.02, Si74 1.65, Hf102 2.22", "H99": "O98 1.02", "Hf102": "O98 2.22, O96 2.34, Cl114 2.33, Cl115 2.35, Cl113 2.51, C105 2.41, C106 2.58", "C103": "H108 1.08, C104 1.41, C107 1.41", "C104": "H109 1.08, C103 1.41, C105 1.41", "C105": "H110 1.08, C104 1.41, C106 1.43, Hf102 2.41", "C106": "H111 1.08, C107 1.41, C105 1.43, Hf102 2.58", "C107": "H112 1.08, C106 1.41, C103 1.41"}, "bader_charges_e": {"O96": -1.47, "H97": 0.64, "O98": -1.48, "H99": 0.6, "Hf102": 2.49, "C103": -0.15, "C104": -0.09, "C105": -0.26, "C106": -0.19, "C107": -0.07}, "gap_eV": {"r²SCAN+rVV10": 3.46, "HSE06-D3(BJ)": 4.26}, "dipole_e_Å": -1.16}, {"state": "the path's end", "is": "a minimum", "energy_eV": -1.15, "lengths_Å": {"H99–C103": 1.1, "Hf102–O96": 2.27, "O98–H99": 2.83, "H97–O98": 2.28, "Hf102–C103": 4.03, "Hf102–C104": 3.12, "Hf102–C105": 2.91, "Hf102–C106": 3.71, "Hf102–C107": 4.27, "O96–H97": 0.98}, "bonded_neighbours_Å": {"O96": "H97 0.98, Si72 1.66, Hf102 2.27", "H97": "O96 0.98", "O98": "Si74 1.58, Hf102 1.97", "H99": "C103 1.10", "Hf102": "O98 1.97, O96 2.27, Cl115 2.33, Cl114 2.38, Cl113 2.40", "C103": "H99 1.10, H108 1.10, C104 1.49, C107 1.49", "C104": "H109 1.08, C105 1.36, C103 1.49", "C105": "H110 1.08, C104 1.36, C106 1.47", "C106": "H111 1.08, C107 1.35, C105 1.47", "C107": "H112 1.08, C106 1.35, C103 1.49"}, "bader_charges_e": {"O96": -1.46, "H97": 0.65, "O98": -1.51, "H99": 0.06, "Hf102": 2.56, "C103": 0.01, "C104": -0.07, "C105": -0.15, "C106": -0.04, "C107": -0.05}, "gap_eV": {"r²SCAN+rVV10": 3.64, "HSE06-D3(BJ)": 4.46}, "dipole_e_Å": -1.01, "other_bonds_since_the_reactants": "O98–Hf102 formed"}, {"state": "the surface after the step", "is": "a minimum", "lengths_Å": {"Hf102–O96": 2.21, "H97–O98": 2.23, "O96–H97": 0.98}, "bonded_neighbours_Å": {"O96": "H97 0.98, Si72 1.67, Hf102 2.21", "H97": "O96 0.98", "O98": "Si74 1.59, Hf102 1.97", "Hf102": "O98 1.97, O96 2.21, Cl115 2.31, Cl113 2.35, Cl114 2.40"}, "bader_charges_e": {"O96": -1.45, "H97": 0.65, "O98": -1.5, "Hf102": 2.55}, "gap_eV": {"r²SCAN+rVV10": 5.74, "HSE06-D3(BJ)": 6.71}, "band_edges_from_the_vacuum_eV": {"r²SCAN+rVV10": {"highest_filled": -8.38, "lowest_empty": -2.64}, "HSE06-D3(BJ)": {"highest_filled": -9.01, "lowest_empty": -2.3}}, "dipole_e_Å": -0.96, "other_bonds_since_the_reactants": "O98–Hf102 formed"}], "notes_on_the_results": {"doubts": ["A neighbouring proton served, and at the path's end its group hasn't got the reacting group's own in return."]}}], "rates": {"about": "Rates are by transition-state theory, from each named method's energies on r²SCAN+rVV10's structures, with a value for each temperature. The spread is the range of the methods' logarithms. rev-vdW-DF2 and optB88-vdW are close kin, so their agreement shows little. Gases are ideal, with their translation, rigid rotation, symmetry number and spin. Calculated vibrations are r²SCAN+rVV10's harmonic ones, of the whole molecule and of the surface's light atoms that it engages. A small imaginary one counts as real, and any under 50 cm⁻¹ is raised to that. Estimated vibrations come from a rule of ours, which turns a gas's rigid motions into soft vibrations and is fitted to calculated ones, so their prefactors are only typical ones. On 919 calculated states, most of them outside that fit, it misses the free energy's thermal part by 12% on average (about 13-fold in a rate at 280 °C), and by far more with bulky ligands, so it's shifted to match a like calculated state where there is one. Every site is taken to cover 0.2 nm², to match the calculated one, to ignore its neighbours and to trap each molecule that strikes it while it's empty. Desorption follows from that by detailed balance. “At once” marks a constant over kT/h, about 10¹³ s⁻¹, where this theory fails and no spread is given. A reaction's rate is how fast an unreacted site is converted for good, if that were its only reaction. A product can fall back until its by-product leaves, or until a further step uses it up, which is assumed to take a second. Only the time that a site spends unreacted is counted, so a rate can exceed that step's. The rate includes the wait for a molecule, so it can't exceed the collisions, and methods that all reach that limit may still differ on the barrier. Tunnelling, other conformers and a weakly bound molecule's free gliding are left out, so the spread isn't the whole error. These are single steps on an ideal face, and not rates of growth.", "celsius": [150, 250, 350, 450], "gas_pressure_Pa": 10, "log10_collisions_with_a_site_per_second": [4.1, 4.1, 4.1, 4.0], "the_whole_molecule": {"vibrations": "calculated", "entropy_of_adsorption_J_per_mol_K_at_250_C_and_1_bar": -213, "desorption": {"log10_prefactor_per_second_at_250_C": 19.0, "arrhenius_activation_energy_eV_at_250_C": {"r²SCAN+rVV10": 1.01, "rev-vdW-DF2": 0.73, "optB88-vdW": 1.0, "HSE06-D3(BJ)": 1.06, "ωB97M-V": 1.17}, "log10_rate_constant_per_second": {"r²SCAN+rVV10": [6.9, 9.2, 10.8, 11.9], "rev-vdW-DF2": [10.3, 12.0, "at once", "at once"], "optB88-vdW": [7.1, 9.4, 10.9, 12.0], "HSE06-D3(BJ)": [6.4, 8.8, 10.5, 11.6], "ωB97M-V": [5.1, 7.8, 9.6, 10.8], "spread": [5.2, 4.2, null, null]}}, "log10_share_of_sites_taken_if_it_did_not_react": {"r²SCAN+rVV10": [-2.8, -5.2, -6.7, -7.9], "rev-vdW-DF2": [-6.2, -7.9, -9.1, -9.9], "optB88-vdW": [-3.0, -5.3, -6.9, -8.0], "HSE06-D3(BJ)": [-2.3, -4.8, -6.4, -7.6], "ωB97M-V": [-1.0, -3.7, -5.5, -6.8], "spread": [5.2, 4.2, 3.6, 3.1]}}, "reactions": [{"equation": "O–H* + HfCpCl₃ → O–Hf(C₅H₅)Cl₂* + HCl", "vibrations": "calculated", "over_its_transition_state_from_the_bound_molecule": {"log10_prefactor_per_second_at_250_C": 12.6, "arrhenius_activation_energy_eV_at_250_C": {"r²SCAN+rVV10": 0.58, "rev-vdW-DF2": 0.38, "optB88-vdW": 0.43, "HSE06-D3(BJ)": 0.53, "ωB97M-V": 0.8}, "log10_rate_constant_per_second": {"r²SCAN+rVV10": [5.7, 7.1, 8.0, 8.6], "rev-vdW-DF2": [8.1, 9.0, 9.5, 10.0], "optB88-vdW": [7.5, 8.5, 9.1, 9.6], "HSE06-D3(BJ)": [6.3, 7.5, 8.3, 8.9], "ωB97M-V": [3.1, 5.0, 6.2, 7.1], "spread": [5.0, 4.0, 3.3, 2.9]}}, "log10_reverse_rate_constant_per_second": {"r²SCAN+rVV10": [7.4, 8.1, 8.6, 8.9], "rev-vdW-DF2": [7.0, 7.8, 8.3, 8.7], "optB88-vdW": [6.6, 7.4, 8.0, 8.4], "HSE06-D3(BJ)": [6.4, 7.3, 7.9, 8.3], "ωB97M-V": [6.1, 7.0, 7.7, 8.1], "spread": [1.3, 1.1, 0.9, 0.8]}, "desorption_of_its_by_product": {"log10_prefactor_per_second_at_250_C": 14.5, "arrhenius_activation_energy_eV_at_250_C": {"r²SCAN+rVV10": 0.26, "rev-vdW-DF2": 0.22, "optB88-vdW": 0.31, "HSE06-D3(BJ)": 0.28, "ωB97M-V": 0.25}, "log10_rate_constant_per_second": {"r²SCAN+rVV10": [11.3, 11.9, 12.3, 12.6], "rev-vdW-DF2": [11.8, 12.3, 12.6, 12.9], "optB88-vdW": [10.8, 11.5, 12.0, 12.3], "HSE06-D3(BJ)": [11.1, 11.7, 12.2, 12.5], "ωB97M-V": [11.4, 12.0, 12.4, 12.7], "spread": [1.0, 0.8, 0.6, 0.6]}}, "log10_chance_that_a_colliding_molecule_reacts_before_it_leaves": {"r²SCAN+rVV10": [-1.2, -2.2, -2.8, -3.3], "rev-vdW-DF2": [-2.3, -3.1, -3.6, -3.9], "optB88-vdW": [-0.2, -1.0, -1.8, -2.4], "HSE06-D3(BJ)": [-0.4, -1.3, -2.1, -2.7], "ωB97M-V": [-2.0, -2.8, -3.4, -3.8], "spread": [2.1, 2.1, 1.8, 1.5]}, "log10_rate_per_site_per_second_if_it_were_the_only_reaction": {"r²SCAN+rVV10": [2.9, 1.9, 1.2, 0.7], "rev-vdW-DF2": [1.9, 1.0, 0.5, 0.1], "optB88-vdW": [4.0, 3.1, 2.3, 1.6], "HSE06-D3(BJ)": [3.8, 2.7, 1.9, 1.4], "ωB97M-V": [2.1, 1.3, 0.7, 0.3], "spread": [2.1, 2.1, 1.8, 1.5]}}, {"equation": "O–H* + HfCpCl₃ → O–HfCl₃* + CpH", "vibrations": "calculated and estimated", "over_its_transition_state_from_the_bound_molecule": {"log10_prefactor_per_second_at_250_C": 12.6, "log10_rate_constant_per_second": {"r²SCAN+rVV10": [0.4, 2.8, 4.4, 5.5], "rev-vdW-DF2": [1.6, 3.7, 5.1, 6.2], "optB88-vdW": [1.4, 3.5, 5.0, 6.1], "HSE06-D3(BJ)": [-0.5, 2.0, 3.7, 5.0], "ωB97M-V": [-3.0, 0.0, 2.0, 3.5], "spread": [4.6, 3.7, 3.1, 2.7]}}, "log10_rate_per_site_per_second_if_it_were_the_only_reaction": {"r²SCAN+rVV10": [-2.3, -2.4, -2.4, -2.4], "rev-vdW-DF2": [-4.6, -4.2, -3.9, -3.7], "optB88-vdW": [-1.6, -1.8, -1.9, -1.9], "HSE06-D3(BJ)": [-2.8, -2.7, -2.7, -2.6], "ωB97M-V": [-4.1, -3.7, -3.5, -3.4], "spread": [3.0, 2.4, 2.0, 1.8]}}]}, "run_times": ["placing of the adsorbate's starts, by geometry alone: 3 s on 4 vCPUs (AMD EPYC).", "relaxations with a learned potential, and not DFT, 2 runs (115 atoms): 2 to 51 s each on one shared H100.", "anneals by molecular dynamics, and relaxations with a learned potential, and not DFT, 3 runs (104 to 115 atoms): 30 to 55 s each on one shared H100.", "search for poses with the learned potential PET-MAD-S 1.6.0 and D3 (115 atoms): 1,720 s on 16 vCPUs (AMD EPYC).", "r²SCAN+rVV10 relaxation, with the learned potential PET-MAD choosing the steps, 12 runs (101 to 115 atoms): 36 to 113 s each on 16 vCPUs (AMD EPYC).", "r²SCAN+rVV10 single point, with a search for lower electronic states, 15 runs (101 to 115 atoms): 43 to 1,043 s each on 16 vCPUs (AMD EPYC, Intel Xeon).", "r²SCAN+rVV10 relaxation of a molecule in the DFT code, with the learned potential PET-MAD choosing the steps, 3 runs (2 to 14 atoms): 37 to 64 s each on 8 vCPUs (AMD EPYC, Intel Xeon).", "r²SCAN+rVV10 single point of a molecule in the DFT code, with a search for lower electronic states, 3 runs (2 to 14 atoms): 33 to 63 s each on 8 vCPUs (AMD EPYC, Intel Xeon).", "search for the step's paths with the learned potential PET-MAD and D3(BJ), 2 runs (115 atoms): 5,889 to 6,624 s each on 16 vCPUs (AMD EPYC).", "first guesses at the step's saddles with the learned potential PET-MAD and D3(BJ), 2 runs (115 atoms): 363 to 396 s each on 16 vCPUs (Intel Xeon).", "searches for saddles and their ends with a learned potential, and not DFT, 6 runs (115 atoms): 30 to 278 s each on one shared H100.", "turning groups about their bonds, with no energies, 2 runs: 2 s each on 4 vCPUs (AMD EPYC, Intel Xeon).", "checks of the proposed structures with the learned potential PET-MAD and D3(BJ), 2 runs (115 atoms): 505 to 518 s each on 8 vCPUs (AMD EPYC).", "r²SCAN+rVV10 search for saddles and their ends in the DFT code, with the learned potential PET-MAD choosing the steps, 2 runs (115 atoms): 2,254 to 4,012 s each on 32 vCPUs (AMD EPYC, Intel Xeon).", "rev-vdW-DF2 single point of a molecule in the DFT code, with a search for lower electronic states, 3 runs (2 to 14 atoms): 12 to 131 s each on 8 vCPUs (AMD EPYC, Intel Xeon).", "optB88-vdW single point of a molecule in the DFT code, with a search for lower electronic states, 3 runs (2 to 14 atoms): 12 to 129 s each on 8 vCPUs (AMD EPYC, Intel Xeon).", "HSE06-D3(BJ) single point of a molecule in the DFT code, with a search for lower electronic states (14 atoms): 14 s on one H100.", "ωB97M-V single point of a molecule in the DFT code, with a search for lower electronic states (14 atoms): 28 s on one H100.", "HSE06-D3(BJ) single point of a molecule in the DFT code, with a search for lower electronic states, 2 runs (2 to 11 atoms): 16 to 34 s each on 8 vCPUs (Intel Xeon).", "ωB97M-V single point of a molecule in the DFT code, with a search for lower electronic states, 2 runs (2 to 11 atoms): 64 to 123 s each on 8 vCPUs (Intel Xeon).", "rev-vdW-DF2 single point, with a search for lower electronic states, 3 runs (101 to 115 atoms): 30 to 144 s each on 16 vCPUs (AMD EPYC, Intel Xeon).", "optB88-vdW single point, with a search for lower electronic states, 3 runs (101 to 115 atoms): 28 to 100 s each on 16 vCPUs (AMD EPYC, Intel Xeon).", "HSE06-D3(BJ) single point, with a search for lower electronic states (101 atoms): 16 s on one H200.", "ωB97M-V single point, with a search for lower electronic states (101 atoms): 32 s on one H200.", "rev-vdW-DF2 single points on 4 structures in the DFT code, with a search for lower electronic states (115 atoms): 548 s on 16 vCPUs (Intel Xeon).", "optB88-vdW single points on 4 structures in the DFT code, with a search for lower electronic states (115 atoms): 185 s on 16 vCPUs (AMD EPYC).", "HSE06-D3(BJ) single points on 4 structures in the DFT code, with a search for lower electronic states (115 atoms): 931 s on 16 vCPUs (AMD EPYC).", "ωB97M-V single points on 4 structures in the DFT code, with a search for lower electronic states (115 atoms): 2,360 s on 16 vCPUs (AMD EPYC).", "r²SCAN+rVV10 search for saddles and their ends in the DFT code, with the learned potential PET-MAD choosing the steps (115 atoms): 192 s on one H100.", "r²SCAN+rVV10 search for saddles and their ends in the DFT code, with the learned potential PET-MAD choosing the steps (115 atoms): 2,312 s on 16 vCPUs (AMD EPYC).", "HSE06-D3(BJ) single point, with a search for lower electronic states, 2 runs (101 to 115 atoms): 168 to 760 s each on 16 vCPUs (AMD EPYC, Intel Xeon).", "ωB97M-V single point, with a search for lower electronic states, 2 runs (101 to 115 atoms): 402 to 719 s each on 16 vCPUs (AMD EPYC).", "rev-vdW-DF2 single points on 5 structures in the DFT code, with a search for lower electronic states (115 atoms): 339 s on 16 vCPUs (Intel Xeon).", "optB88-vdW single points on 5 structures in the DFT code, with a search for lower electronic states (115 atoms): 216 s on 16 vCPUs (AMD EPYC).", "HSE06-D3(BJ) single points on 5 structures in the DFT code, with a search for lower electronic states (115 atoms): 924 s on 16 vCPUs (AMD EPYC).", "ωB97M-V single points on 5 structures in the DFT code, with a search for lower electronic states (115 atoms): 2,984 s on 16 vCPUs (AMD EPYC).", "r²SCAN+rVV10 force constants by finite differences in the DFT code, 14 runs (101 to 115 atoms): 136 to 1,745 s each on 16 vCPUs (AMD EPYC, Intel Xeon).", "r²SCAN+rVV10 force constants by finite differences in the DFT code, 2 runs (2 to 14 atoms): 151 to 839 s each on 8 vCPUs (Intel Xeon)."]}